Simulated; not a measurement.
{"molecule": "Ru(PH3)", "what": "How (phosphine)ruthenium ionises, takes up an electron and breaks into ions, in the gas", "formula": "H3PRu", "ligands": {"PH3": "phosphine"}, "about": "Each species is calculated as one molecule in vacuum, in its lowest form found. Molecules are chosen to fill series, and some have never been made.", "series": ["The ions of M(PH3), in the gas", "The ions of RuL (L neutral), in the gas", "The ions of Ru(CO)ₙ(PH3), in the gas", "Ions by the loss of PH3 from M(PH3), in the gas", "Ions by the loss of L from RuL (L neutral), in the gas", "Ions by the loss of PH3 from Ru(CO)ₙ(PH3), in the gas"], "method": {"program": "PySCF 2.15.1, with density fitting. Our own code converges most of its orbitals, by direct minimisation, moves the atoms, and does some of its sums in a faster order.", "structures": "Relaxed in ωB97X-D3(BJ) and def2-TZVP (def2-SVP on C and H past 12 atoms), with core potentials beyond Kr, and with diffuse s and p functions for an anion. Differences of its forces gave the harmonic vibrations. Hirshfeld's charges and spins rest on spherical, spin-restricted Hartree–Fock atoms in their ground configurations, with fractional fillings.", "search": "A neutral's shapes, conformers and spins were searched with the learned potential OrbMol-v2, and then with DFT. Each ion was relaxed in its likely spins, first in def2-SVP, from the neutral's structure, from forms that the potential proposed and, with up to 8 atoms, from stretched and bent ones. It's the lowest form that any start reached, even if its bonds changed. Other isomers weren't searched for, and may lie lower.", "energies": "Differences of single points on those structures, with all electrons and scalar relativity (X2C), in x2c-TZVPPall with diffuse s, p and d functions (on H, x2c-TZVPall with a diffuse s). Each electronic state is the lowest found in ωB97X-D3(BJ), and the other methods start from it. Open shells are unrestricted, and so is a singlet where that was found to lower it. The main method is ωB97M-V, whose VV10 term is added after convergence, and B2GP-PLYP is a double hybrid. Each species has the spin that is lowest in ωB97M-V, unless all three other functionals put another lower. PBE0, and r²SCAN more so, tend to spread a hole or an extra electron too widely, which makes such ions too stable. An anion counts only if it holds its electron, in ωB97M-V and at its own structure, since the energy of one that doesn't depends on the basis.", "CCSD(T)": "On BHandHLYP's determinant of the same state, in x2c-QZVPPall with diffuse s to f functions (on H, x2c-TZVPPall with diffuse s and p). The empty orbitals are cut to the natural ones with fillings over about 10⁻⁴, and MP2 adds the rest. The valence is correlated, with the outer core of groups 1 to 12 and the filled d shell of groups 13 and 14. It isn't extrapolated to a complete basis.", "shared_terms": "Every method's value includes the same spin–orbit shift, from two-component X2C with Boettger's screening, in a split-valence basis, with 30% exact and 70% non-collinear Slater exchange, whose spin part is scaled where a transition metal's spin would otherwise change. In tests that scaling itself lowered a state by up to 0.14 eV (2% of an ionisation energy), and which states had it isn't recorded. The shift can also miss much of a degenerate level's lowering, which matters most in small radicals of heavy metals. Adiabatic values and thresholds are for 0 K, with the same unscaled zero-point energies. Vertical ones have none. An affinity is positive where the anion lies below the neutral.", "neutrals_whose_search_was_refined_in_PBE0-D3(BJ)_in_dft": ["PH3"]}, "checks_against_measurements": ["On 24 measured vertical ionisation energies of transition metals' compounds (d⁰ and d¹⁰ halides and oxides, metallocenes and two carbonyls), ωB97M-V is off by a mean of 0.22 eV (2.3%), which passes the limit of 5% that was set beforehand, as do its trends. It had no case like this one, so this counts as unchecked.", "On 23 measured adiabatic ionisation energies of transition metals' compounds (small oxides, carbonyls, Cp compounds and three monofluorides), ωB97M-V is off by a mean of 0.22 eV (2.9%), which passes the limit of 5% that was set beforehand, as do its trends. It had no case like this one, so this counts as unchecked.", "On 36 measured adiabatic electron affinities of transition metals' compounds (mostly oxides and carbonyls, with only two halides), ωB97M-V is off by a mean of 0.20 eV (9.8%), which passes the limit of 12% that was set beforehand, as do its trends. It had no case like this one, so this counts as unchecked.", "On 14 measured vertical detachment energies (two thirds of them of metal halides' closed-shell anions), ωB97M-V is off by a mean of 0.13 eV (2.7%), but that is too few to judge. It gave no value for 1 more. Its mean signed error is -2.0%, and its largest is 0.22 eV. Its differences between related molecules are 17% off, and 5 of the 5 that are clearly not zero have the right sign. The other methods' mean errors are PBE0-D3(BJ) 11.1% on 14, r²SCAN-D4 15.0% on 14, B2GP-PLYP-D3(BJ) 5.4% on 14, CCSD(T) 1.2% on 14.", "On 16 measured thresholds of dissociative ionisation (of halomethanes, three hydrides and three carbonyls), ωB97M-V is off by a mean of 0.25 eV (2.1%), which passes the limit of 3% that was set beforehand, as do its trends. It had no case like this one, so this counts as unchecked.", "Vertical affinities and the other thresholds have no check of their own."], "check_of_the_search": "120 of these molecules, of up to 25 atoms, were drawn at random and calculated again from other starts, with twice the search. Of 63 main-group ones, 59 kept their ionisation energies and adiabatic affinity within 0.05 eV (about 0.5% of an ionisation energy), and in 1 a value changed by over 0.2 eV or only one search found the ion. Of 57 with a transition metal, 54 kept their ionisation energies and adiabatic affinity within 0.05 eV (about 0.5% of an ionisation energy), and in none a value changed by over 0.2 eV or only one search found the ion.", "check_in_a_second_code": "Psi4 1.11 repeated ωB97M-V's single points for 56 small molecules drawn at random, from its own first guess and with no search for the electronic state. Of 99 adiabatic ionisation energies and affinities, 88 agree within 0.02 eV (about 0.2% of an ionisation energy, or 1% of an affinity), and 9 differ by over 0.1 eV. In 8 of those Psi4's total energies are the higher, as they would be if it stopped in a higher state. The median difference is 0.3 meV. ", "doubts": ["One determinant may give only part of the spin–orbit lowering of the free Ru, so thresholds that produce it may be too high.", "One determinant may give only part of the spin–orbit lowering of the free Ru⁺, so thresholds that produce it may be too high.", "One determinant may give only part of the spin–orbit lowering of the free Ru⁻, so thresholds that produce it may be too high.", "Some of these results are doubtful; see the notes after them."], "ionisation": {"vertical_ionisation_energy": {"eV": {"ωB97M-V": 6.5, "PBE0-D3(BJ)": 6.31, "r²SCAN-D4": 6.31, "B2GP-PLYP-D3(BJ)": 6.46, "CCSD(T)": 6.49}, "agreement": "They agree on its sign, and span 0.19 eV (3% of ωB97M-V's).", "of_which_eV": {"spin–orbit": 0.0}}, "adiabatic_ionisation_energy": {"eV": {"ωB97M-V": 6.25, "PBE0-D3(BJ)": 6.14, "r²SCAN-D4": 6.18, "B2GP-PLYP-D3(BJ)": 6.26, "CCSD(T)": 6.3}, "agreement": "They agree on its sign, and span 0.16 eV (3% of ωB97M-V's).", "of_which_eV": {"zero-point": 0.0, "spin–orbit": -0.01}}, "the_ion's_relaxation_from_the_neutral's_structure_in_ωB97M-V_eV": -0.25, "the_orbital_that_is_emptied_in_ωB97M-V": {"percent_on": {"Ru 4d": 57, "Ru 5s": 34, "P 3p": 7}, "rms_radius_Å": 1.6, "without_that_electron_it_is_a": "quartet"}}, "attachment": {"vertical_electron_affinity": {"eV": {"ωB97M-V": 0.32, "PBE0-D3(BJ)": 0.6, "r²SCAN-D4": 0.89, "B2GP-PLYP-D3(BJ)": 0.51, "CCSD(T)": 0.65}, "agreement": "They agree on its sign, and span 0.57 eV (178% of ωB97M-V's).", "of_which_eV": {"spin–orbit": 0.02}}, "anion's_vertical_detachment_energy": {"eV": {"ωB97M-V": 0.41, "PBE0-D3(BJ)": 0.53, "r²SCAN-D4": 0.71, "B2GP-PLYP-D3(BJ)": 0.57, "CCSD(T)": 0.75}, "agreement": "They agree on its sign, and span 0.34 eV (83% of ωB97M-V's).", "of_which_eV": {"spin–orbit": 0.02}}, "the_extra_electron's_orbital_in_the_relaxed_anion_in_ωB97M-V": {"percent_on": {"Ru 4d": 99}, "rms_radius_Å": 1.1, "without_that_electron_it_is_a": "triplet"}}, "breaking": {"a_threshold_is": "The least energy that an electron has to bring, for two parts at rest in their lowest forms. An ion can appear later than that, since no barrier or rate of breaking is calculated, and attachment happens only at the molecule's resonances, which aren't calculated either. A negative threshold means that the step gives out energy. To break a bond into neutrals or an ion pair, an electron usually has to excite the molecule first, which can take several eV more than the energy given. Only the breaks that are listed were calculated, and another, such as one within a ligand or the loss of H2 or HX, may need less.", "breaks": [{"parts": [{"species": "Ru", "name": "ruthenium atom", "spins": {"Ru": "quintet", "Ru⁺": "quartet", "Ru⁻": "quartet"}, "in_ωB97M-V_eV": {"adiabatic ionisation energy": 6.88, "adiabatic electron affinity": 0.95}}, {"species": "PH3", "name": "phosphine", "spins": {"PH3": "singlet", "PH3⁺": "doublet"}, "in_ωB97M-V_eV": {"adiabatic ionisation energy": 9.85}, "notes": ["No form of PH3⁻ was found that holds its electron and lies less than 1 eV above PH3, in ωB97X-D3(BJ) and without zero-point energy."]}], "thresholds": [{"bond dissociation energy at 0 K": "Ru(PH3) → Ru + PH3", "eV": {"ωB97M-V": 1.26, "PBE0-D3(BJ)": 1.08, "r²SCAN-D4": 1.12, "B2GP-PLYP-D3(BJ)": 1.24, "CCSD(T)": 1.15}, "agreement": "They agree on its sign, and span 0.18 eV (14% of ωB97M-V's).", "of_which_eV": {"zero-point": -0.08, "spin–orbit": -0.02}}, {"dissociative ionisation": "e⁻ + Ru(PH3) → Ru⁺ + PH3 + 2 e⁻", "eV": {"ωB97M-V": 8.14, "PBE0-D3(BJ)": 8.4, "r²SCAN-D4": 8.64, "B2GP-PLYP-D3(BJ)": 8.4, "CCSD(T)": 8.36}, "agreement": "They agree on its sign, and span 0.50 eV (6% of ωB97M-V's).", "of_which_eV": {"zero-point": -0.08, "spin–orbit": -0.17}}, {"dissociative ionisation": "e⁻ + Ru(PH3) → Ru + PH3⁺ + 2 e⁻", "eV": {"ωB97M-V": 11.1, "PBE0-D3(BJ)": 10.8, "r²SCAN-D4": 10.8, "B2GP-PLYP-D3(BJ)": 10.93, "CCSD(T)": 10.96}, "agreement": "They agree on its sign, and span 0.30 eV (3% of ωB97M-V's).", "of_which_eV": {"zero-point": -0.1, "spin–orbit": -0.02}}, {"dissociative attachment": "e⁻ + Ru(PH3) → Ru⁻ + PH3", "eV": {"ωB97M-V": 0.31, "PBE0-D3(BJ)": 0.31, "r²SCAN-D4": 0.28, "B2GP-PLYP-D3(BJ)": 0.38, "CCSD(T)": 0.12}, "agreement": "They agree on its sign, and span 0.26 eV (84% of ωB97M-V's).", "of_which_eV": {"zero-point": -0.08, "spin–orbit": -0.03}}, {"ion pair": "e⁻ + Ru(PH3) → Ru⁻ + PH3⁺ + e⁻", "eV": {"ωB97M-V": 10.16, "PBE0-D3(BJ)": 10.03, "r²SCAN-D4": 9.96, "B2GP-PLYP-D3(BJ)": 10.07, "CCSD(T)": 9.93}, "agreement": "They agree on its sign, and span 0.23 eV (2% of ωB97M-V's).", "of_which_eV": {"zero-point": -0.1, "spin–orbit": -0.03}}]}], "notes": ["In ωB97M-V the lowest dissociative ionisation here is e⁻ + Ru(PH3) → Ru⁺ + PH3 + 2 e⁻, at 8.14 eV. It's the lowest in the other methods too."]}, "structures": [{"species": "Ru(PH3)", "spin": "triplet", "⟨S²⟩_in_ωB97M-V": 2.01, "spins_relaxed": ["singlet", "triplet", "quintet"], "electronic_energies_of_other_low_spins_over_this_one_eV": {"singlet": {"ωB97M-V": 0.31, "PBE0-D3(BJ)": 0.18, "r²SCAN-D4": 0.1, "B2GP-PLYP-D3(BJ)": 0.23, "note": "This is a mixture of spins (⟨S²⟩ is 0.99 in ωB97M-V), so the pure singlet's gap may differ much. It's probably about twice as large."}}, "starts_relaxed": {"by the learned potential": 102, "by DFT": 16}, "in_ωB97X-D3(BJ)": {"parts": [{"part": "Ru", "count": 1, "Hirshfeld_charge_e": -0.01, "Hirshfeld_spin": 2.02}, {"part": "PH3", "count": 1, "distances_Å": {"Ru–P": 2.146}, "Hirshfeld_charge_e": 0.01, "Hirshfeld_spin": -0.01}], "zero_point_energy_eV": 0.747, "harmonic_wavenumbers_cm⁻¹": "421 489 489 1050 1150 1150 2427 2427 2449", "atoms_Å": "Ru 0.000 0.000 0.000; P 0.867 -0.562 1.881; H 1.095 -1.922 2.196; H 2.154 -0.104 2.251; H 0.233 -0.228 3.100"}}, {"species": "Ru(PH3)⁺", "spin": "quartet", "⟨S²⟩_in_ωB97M-V": 3.76, "spins_relaxed": ["doublet", "quartet", "sextet"], "electronic_energies_of_other_low_spins_over_this_one_eV": {"doublet": {"ωB97M-V": 0.51, "PBE0-D3(BJ)": 0.6, "B2GP-PLYP-D3(BJ)": 0.64, "note": "This is a mixture of spins (⟨S²⟩ is 1.45 in ωB97M-V), so the pure doublet's gap may differ much."}}, "starts_relaxed": {"by the learned potential": 24, "by DFT": 7}, "in_ωB97X-D3(BJ)": {"parts": [{"part": "Ru", "count": 1, "Hirshfeld_charge_e": 0.64, "Hirshfeld_spin": 2.93}, {"part": "PH3", "count": 1, "distances_Å": {"Ru–P": 2.31}, "Hirshfeld_charge_e": 0.36, "Hirshfeld_spin": 0.07}], "zero_point_energy_eV": 0.752, "harmonic_wavenumbers_cm⁻¹": "312 471 472 1021 1128 1128 2524 2538 2538", "atoms_Å": "Ru 0.000 0.000 0.000; P 1.029 0.368 -2.035; H 0.374 -0.131 -3.171; H 2.315 -0.171 -2.196; H 1.241 1.706 -2.402"}}, {"species": "Ru(PH3)⁻", "spin": "doublet", "⟨S²⟩_in_ωB97M-V": 1.31, "spins_relaxed": ["doublet", "quartet"], "electronic_energies_of_other_low_spins_over_this_one_eV": {"quartet": {"ωB97M-V": 0.11, "PBE0-D3(BJ)": 0.18, "r²SCAN-D4": 0.34, "B2GP-PLYP-D3(BJ)": 0.12}}, "starts_relaxed": {"by the learned potential": 14, "by DFT": 6}, "in_ωB97X-D3(BJ)": {"parts": [{"part": "Ru", "count": 1, "Hirshfeld_charge_e": -0.72}, {"part": "PH3", "count": 1, "distances_Å": {"Ru–P": 2.113}, "Hirshfeld_charge_e": -0.28, "Hirshfeld_spin": 0.01}], "zero_point_energy_eV": 0.709, "harmonic_wavenumbers_cm⁻¹": "430 445 466 1090 1118 1129 2227 2231 2297", "atoms_Å": "Ru 0.000 0.000 0.000; P 0.857 -0.526 1.859; H 1.127 -1.881 2.252; H 2.148 -0.074 2.298; H 0.246 -0.215 3.121"}}], "notes_on_the_results": {"doubts": ["One start of Ru(PH3) rearranged or fell apart, and ended 0.2 eV lower in the search's def2-SVP. The values are for the intact form.", "The quartet of Ru(PH3)⁻ lies too close to its doublet to be sure of its spin.", "In ωB97M-V, Ru(PH3)⁻ is a mixture of spins (⟨S²⟩ is 1.31, against 0.75 for a pure doublet), and no energy is corrected for that.", "In ωB97M-V, Ru(PH3)⁻ at the neutral's structure is a mixture of spins (⟨S²⟩ is 1.34, against 0.75 for a pure doublet), and no energy is corrected for that.", "In PBE0-D3(BJ) and r²SCAN-D4, Ru(PH3) at the anion's structure slid away from the electronic state that it started in.", "In PBE0-D3(BJ) and r²SCAN-D4 the adiabatic affinity is above the vertical detachment energy, by up to 0.25 eV in electronic energy, which a method's own lowest structures and states couldn't give. These are single points on ωB97X-D3(BJ)'s, so at least one of the two values is poor there."]}, "run_times": ["search over shapes, conformers and spins, with the learned potential OrbMol-v2 (5 atoms): 26 s on 4 vCPUs (AMD EPYC).", "ωB97X-D3(BJ) relaxations of a neutral species, with its vibrations, and its single points in four functionals and with spin–orbit coupling, and its ions at that structure, its Hartree–Fock orbitals and its dipole in small fields, in PySCF, 3 runs (1 to 5 atoms): 26 to 524 s each on 4 vCPUs (AMD EPYC).", "CCSD(T) in a quadruple-zeta basis, in PySCF, 3 runs (5 atoms): 177 to 342 s each on 8 vCPUs (AMD EPYC, Intel Xeon).", "search over the ions' shapes, conformers and spins, with the learned potential OrbMol-v2, 2 runs (4 to 5 atoms): 14 to 20 s each on 4 vCPUs (AMD EPYC).", "ωB97X-D3(BJ) relaxations of a cation, with its vibrations, and its single points in four functionals and with spin–orbit coupling, in PySCF, 3 runs (1 to 5 atoms): 25 to 274 s each on 4 vCPUs (AMD EPYC).", "ωB97X-D3(BJ) relaxations of an anion, with its vibrations, and its single points in four functionals and with spin–orbit coupling, in PySCF, 2 runs (1 to 5 atoms): 84 to 449 s each on 4 vCPUs (AMD EPYC).", "CCSD(T) in a quadruple-zeta basis, in PySCF, 5 runs (1 to 4 atoms): 8 to 47 s each on 4 vCPUs (AMD EPYC).", "ωB97X-D3(BJ) relaxations of an anion, in PySCF (4 atoms): 18 s on 4 vCPUs (AMD EPYC)."]}